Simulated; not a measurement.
{"formula": "Tm(OH)2Cl", "space_group": "P2_1/m", "property": "band gap", "method": {"name": "HSE06, without phonons or spin–orbit coupling", "program": "our DFT code"}, "notes": ["Real 4f levels can lie within the gap, and absorb light below it.", "The remaining notes are on the crystal's structure and ground state.", "Tm is calculated as trivalent, with its 4f electrons held in the core, so their moment and levels are left out. Its PAW file is pslibrary's, regenerated with an added f projector that was set by agreement with VASP.", "Tm's empty 4f level may really lie below the conduction band, and narrow the gap."], "values": {"band_gap_eV": 6.27, "gap_type": "direct", "valence_top_at": "Γ", "conduction_bottom_at": "Γ", "least_direct_gap_eV": 6.27}, "structure": {"cell": {"a": 6.102, "b": 3.512, "c": 6.523, "beta": 105.54}, "sites": [["Tm", "2e", 0.2183, 0.25, 0.3917], ["O", "2e", 0.0454, 0.25, 0.6603], ["O", "2e", 0.6048, 0.25, 0.408], ["H", "2e", 0.1375, 0.25, 0.8066], ["H", "2e", 0.6255, 0.25, 0.2658], ["Cl", "2e", 0.7281, 0.25, 0.9256]], "relaxed_in": "r²SCAN+rVV10", "starting_structure": "a measured one from the Crystallography Open Database"}, "ground_state": {"method": "r²SCAN+rVV10", "program": "our DFT code", "energy_above_hull_meV_per_atom": 0, "band_gap_eV": 5.27, "magnetic_order_without_4f_moments": "none"}, "notes_on_the_results": {"on_the_method": {"known_error": "In our tests on 19 crystals other than halides to which it gave over 6 eV, HSE06 missed the measured gap, mostly an edge of absorption, by 0.65 eV on average, and was usually too narrow."}}, "run_times": {"this_property": ["Our DFT code, HSE06 single point with band energies (12 atoms, 48 k-points, bands at 2 k-points): 29 s on 16 vCPUs (AMD EPYC)."]}}